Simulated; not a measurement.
{"material": "amorphous SiO₂/largely crystalline HfO₂ with an oxide layer of 50% V and 50% Y", "family": "dipole layers between amorphous silica and largely crystalline hafnia", "design": {"dopant": "V", "codopant": "Y", "share": 50}, "added_cations_1e14_per_cm2": {"V": 3.63, "Y": 3.63}, "method": "Learned potentials made this structure. NEP89 quenched the two films, and PET-MAD relaxed them, and then, with every mass set to 25 u, melted the middle of the stack at 5000 K, held it at 3200 K for 4.5 ps, cooled it to 1400 K in 9 ps and then to 100 K, and relaxed it. r²SCAN at 500 eV (PAW, Γ point, dipole correction) then relaxed it for up to 12 steps, towards 0.12 eV/Å. Atoms tagged 0 stayed where the potentials put them, and those tagged 2 moved as one body. The undoped stacks' and crystalline oxides' values were calculated beforehand in the DFT code, with the same PAW files. A threshold shift is the vacuum step of a blank, which is the same stack with a layer of HfO₂, less this stack's.", "check_against_measurements": "This method missed its check: for six elements, differences between mean shifts were 0.32 V off, where 0.25 was allowed and predicting no change gives 0.44. That supports a large change's direction, and not its size. The other quantities are unchecked. No measured shift was compared for V. Measured with Y alone, in other stacks: −0.14 V for 0.1 nm of its oxide, and −0.22 V for 0.7 nm (Zheng et al., IEEE Transactions on Electron Devices, 2022).", "limits": "There is no silicon channel, gate metal or fixed charge, and the layer was put at the interface by hand. The potentials have no explicit long-range electrostatics. PET-MAD's energies favour large dipoles more than r²SCAN's do, so it probably exaggerates differences between layers. The slab's free faces can set its gap. The melt's height is fixed by an assumed volume for each oxide, which the added thickness mostly repeats.", "note": "This is one small glass. Its step scatters from glass to glass by 0.6 to 1.2 V, depending on the layer, so only the mean of many is a prediction. A state's shares are as the DFT code divides it among the atoms, and another division would give other shares.", "zero_of_the_shifts": "The blank only adds HfO₂ to HfO₂, which should shift nothing, yet its vacuum step lies 0.26 ± 0.05 V from that of the stack with no layer, for an unknown cause. So the zero of these shifts is unsure by about that much, and those from the blank were mostly more negative than the measured ones. This layer's mean shift is negative from the blank and positive from the stack with no layer, so the calculation doesn't show which way it moves a threshold.", "threshold_shift_of_all_cells_V": {"mean": -0.261, "standard_error": 0.068, "cells": 127, "mean_from_the_stack_with_no_layer": 0.007}, "r2SCAN": {"vacuum_step_hafnia_less_silica_eV": -1.709, "slab_gap_eV": 2.915, "highest_filled_state_shares": {"Si": 0.02, "O": 0.95, "Hf": 0.01, "V": 0.01, "Y": 0.01}, "lowest_empty_state_shares": {"Si": 0.0, "O": 0.23, "Hf": 0.03, "V": 0.74, "Y": 0.0}, "threshold_shift_V": 0.093, "largest_force_left_eV_per_angstrom": 0.063, "dopants": {"V": {"effective_coordination_number": 3.63, "oxygen_bond_angstrom": 1.712, "share_of_its_oxygens_on_Si": 0.24, "share_of_its_oxygens_on_Hf": 0.47}, "Y": {"effective_coordination_number": 5.64, "oxygen_bond_angstrom": 2.299, "share_of_its_oxygens_on_Si": 0.41, "share_of_its_oxygens_on_Hf": 0.59}}, "Si_O_Si_bridges": 42, "oxygens_on_one_Si": 12, "O_O_bonds": 0}, "structure_from_the_learned_potentials": {"cell_angstrom": [10.5, 10.5, 29.0], "elements": "Si O Si O O O O O O Si O O O O Si Si O Si O Si O O O O Si O Si Si O O Si O O Si Si Si O O O Si O Si O O O Si Si Si Si O O O O O O O O O O O Si Si O O Si O O Si O O O O Hf O O O O O O O O O O O Hf Hf Hf O Hf O O O O O Hf Hf O O Hf O Hf O O O Hf O O O O Hf Hf O O Hf O O O O Hf Hf O O Hf Hf O O Hf O O Hf O O O Hf Hf O O O Hf O Hf O Hf O V Y O Y O O O O O V O O O Y O O V O O O O Y O V", "tags": "111010101100101011100001100001100000100110101101111001101110001000011100111121222112111212221112212122221211222122212111211211122111122112212222111111111111111111111111", "positions_angstrom": [[6.85, 9.006, 10.636], [10.404, 0.834, 9.98], [2.928, 9.938, 11.533], [9.895, 1.526, 5.967], [8.9, 8.633, 16.263], [2.95, 8.216, 5.245], [6.494, 9.777, 12.043], [3.954, 6.67, 8.67], [2.049, 2.492, 16.026], [10.461, 0.544, 11.604], [7.539, 0.433, 5.199], [5.524, 9.154, 5.17], [1.345, 10.164, 11.758], [8.316, 4.594, 7.611], [7.761, 0.07, 12.823], [4.426, 3.384, 8.493], [3.498, 3.587, 12.126], [7.259, 4.421, 8.853], [1.941, 2.433, 10.221], [0.412, 2.685, 6.51], [1.203, 8.597, 7.156], [1.874, 0.763, 8.134], [1.94, 2.366, 6.094], [7.083, 5.881, 9.599], [7.997, 6.254, 10.865], [10.326, 4.081, 5.945], [7.068, 9.426, 5.64], [8.041, 10.284, 8.24], [0.317, 2.795, 8.139], [5.632, 8.432, 9.775], [3.35, 2.489, 10.984], [9.375, 7.399, 7.19], [2.1, 6.208, 6.739], [9.219, 7.242, 5.573], [4.06, 9.236, 5.9], [2.875, 1.327, 6.944], [10.305, 1.938, 12.319], [3.12, 4.274, 8.164], [8.546, 5.795, 5.248], [7.476, 8.833, 15.419], [7.209, 1.585, 12.791], [1.636, 7.568, 5.966], [7.858, 7.844, 11.072], [5.764, 4.244, 8.14], [7.784, 3.447, 10.02], [3.767, 4.123, 13.65], [8.265, 1.59, 6.076], [4.233, 8.285, 8.983], [0.436, 6.673, 10.271], [4.556, 2.857, 9.999], [9.174, 10.153, 12.16], [0.289, 7.352, 5.04], [3.415, 0.221, 5.901], [9.542, 5.87, 10.496], [3.255, 9.072, 10.152], [9.588, 9.929, 7.904], [7.636, 5.502, 12.271], [7.605, 10.136, 9.76], [10.215, 6.45, 14.241], [7.849, 1.303, 7.654], [10.303, 8.498, 7.954], [2.657, 5.803, 8.214], [1.459, 5.893, 9.296], [7.112, 9.356, 7.272], [8.732, 4.411, 6.067], [4.313, 8.902, 7.451], [8.168, 8.371, 5.039], [0.97, 1.698, 9.129], [3.682, 0.96, 11.55], [0.065, 8.067, 9.502], [4.19, 2.051, 7.59], [7.878, 3.098, 5.574], [4.354, 9.799, 17.427], [9.806, 1.973, 15.427], [4.247, 6.037, 20.309], [0.771, 1.112, 20.174], [0.732, 4.28, 23.96], [4.109, 2.689, 14.379], [4.234, 4.28, 23.96], [0.733, 9.529, 23.961], [9.485, 1.871, 21.951], [2.164, 7.421, 14.086], [3.983, 8.508, 15.821], [7.734, 9.528, 23.96], [7.614, 9.966, 18.326], [4.016, 4.673, 18.639], [6.011, 7.008, 19.806], [4.235, 9.528, 23.96], [2.652, 1.832, 19.743], [5.984, 9.846, 22.141], [5.982, 1.873, 21.951], [9.485, 9.845, 22.14], [7.724, 8.305, 19.391], [7.492, 10.113, 14.381], [9.49, 7.252, 19.897], [2.483, 8.378, 23.531], [4.23, 7.088, 23.898], [4.892, 8.391, 18.922], [9.485, 3.129, 23.533], [9.263, 6.064, 18.252], [4.234, 5.714, 22.43], [7.736, 4.279, 23.961], [7.736, 7.087, 23.901], [4.235, 1.839, 23.908], [6.984, 5.546, 14.25], [2.484, 4.598, 22.142], [0.633, 7.214, 17.118], [9.334, 0.458, 18.181], [9.485, 4.593, 22.138], [5.984, 3.128, 23.534], [9.485, 8.378, 23.532], [7.969, 3.03, 16.983], [0.734, 7.087, 23.905], [4.235, 0.466, 22.435], [2.478, 7.124, 21.947], [4.192, 0.607, 20.384], [0.735, 1.838, 23.906], [4.368, 3.6, 16.958], [7.84, 4.583, 18.324], [9.584, 6.608, 16.116], [2.486, 1.876, 21.953], [7.713, 0.564, 20.262], [9.397, 1.85, 19.727], [2.484, 3.13, 23.535], [0.661, 5.983, 20.169], [10.34, 4.57, 16.403], [0.761, 5.028, 18.29], [5.985, 4.596, 22.143], [5.985, 7.122, 21.949], [5.903, 1.783, 19.888], [7.434, 3.052, 19.607], [0.292, 8.622, 19.478], [7.755, 5.875, 20.324], [7.735, 0.464, 22.433], [0.734, 5.715, 22.431], [4.405, 3.129, 19.883], [2.608, 5.987, 18.188], [7.734, 1.837, 23.903], [0.736, 0.466, 22.434], [7.17, 7.53, 14.527], [7.736, 5.713, 22.431], [9.487, 7.121, 21.949], [5.984, 8.379, 23.531], [2.485, 9.85, 22.144], [0.99, 5.808, 13.236], [2.496, 7.677, 19.603], [8.228, 3.878, 14.232], [5.046, 0.843, 13.614], [7.762, 5.56, 16.197], [3.586, 9.528, 13.0], [9.848, 3.618, 18.976], [2.553, 9.298, 18.15], [4.431, 0.6, 15.677], [2.796, 8.807, 14.62], [5.97, 5.472, 18.429], [1.581, 9.701, 15.36], [1.138, 6.833, 11.734], [8.67, 3.302, 12.032], [2.401, 4.92, 13.987], [2.107, 3.596, 18.896], [9.104, 3.354, 15.731], [6.518, 9.243, 16.668], [5.116, 5.013, 13.893], [3.367, 1.216, 17.897], [0.152, 4.578, 12.599], [0.55, 9.443, 17.352], [5.953, 0.56, 18.292], [3.575, 2.194, 16.293]]}, "structure_after_r2SCAN": {"cell_angstrom": [10.5, 10.5, 29.0], "elements": "Si O Si O O O O O O Si O O O O Si Si O Si O Si O O O O Si O Si Si O O Si O O Si Si Si O O O Si O Si O O O Si Si Si Si O O O O O O O O O O O Si Si O O Si O O Si O O O O Hf O O O O O O O O O O O Hf Hf Hf O Hf O O O O O Hf Hf O O Hf O Hf O O O Hf O O O O Hf Hf O O Hf O O O O Hf Hf O O Hf Hf O O Hf O O Hf O O O Hf Hf O O O Hf O Hf O Hf O V Y O Y O O O O O V O O O Y O O V O O O O Y O V", "tags": "111010101100101011100001100001100000100110101101111001101110001000011100111121222112111212221112212122221211222122212111211211122111122112212222111111111111111111111111", "positions_angstrom": [[6.849, 8.966, 10.602], [10.38, 0.81, 9.952], [2.912, 9.904, 11.458], [9.895, 1.526, 5.967], [8.819, 8.499, 16.135], [2.95, 8.216, 5.245], [6.486, 9.725, 12.006], [3.954, 6.67, 8.67], [1.96, 2.33, 15.742], [10.458, 0.484, 11.568], [7.539, 0.433, 5.199], [5.524, 9.154, 5.17], [1.338, 10.107, 11.701], [8.316, 4.594, 7.611], [7.782, 0.014, 12.763], [4.426, 3.384, 8.493], [3.381, 3.62, 12.033], [7.25, 4.414, 8.826], [1.911, 2.418, 10.196], [0.412, 2.685, 6.51], [1.203, 8.597, 7.156], [1.874, 0.763, 8.134], [1.94, 2.366, 6.094], [7.074, 5.879, 9.547], [7.994, 6.23, 10.807], [10.326, 4.081, 5.945], [7.068, 9.426, 5.64], [8.041, 10.284, 8.24], [0.317, 2.795, 8.139], [5.626, 8.399, 9.757], [3.32, 2.469, 10.94], [9.375, 7.399, 7.19], [2.1, 6.208, 6.739], [9.219, 7.242, 5.573], [4.06, 9.236, 5.9], [2.875, 1.327, 6.944], [10.309, 1.866, 12.296], [3.12, 4.274, 8.164], [8.546, 5.795, 5.248], [7.423, 8.701, 15.257], [7.235, 1.52, 12.696], [1.636, 7.568, 5.966], [7.867, 7.815, 11.037], [5.764, 4.244, 8.14], [7.761, 3.416, 9.965], [3.698, 4.043, 13.572], [8.265, 1.59, 6.076], [4.233, 8.273, 8.959], [0.421, 6.647, 10.227], [4.554, 2.84, 9.992], [9.188, 10.07, 12.116], [0.289, 7.352, 5.04], [3.415, 0.221, 5.901], [9.53, 5.845, 10.431], [3.239, 9.064, 10.08], [9.588, 9.929, 7.904], [7.614, 5.433, 12.171], [7.597, 10.119, 9.754], [10.167, 6.34, 14.079], [7.849, 1.303, 7.654], [10.303, 8.498, 7.954], [2.657, 5.803, 8.214], [1.436, 5.868, 9.256], [7.112, 9.356, 7.272], [8.732, 4.411, 6.067], [4.313, 8.902, 7.451], [8.168, 8.371, 5.039], [0.949, 1.68, 9.114], [3.652, 0.934, 11.494], [0.062, 8.062, 9.498], [4.19, 2.051, 7.59], [7.878, 3.098, 5.574], [4.253, 9.637, 17.234], [9.727, 1.792, 15.185], [4.133, 5.85, 20.037], [0.655, 0.941, 19.894], [0.617, 4.091, 23.681], [4.084, 2.569, 14.195], [4.118, 4.092, 23.682], [0.618, 9.34, 23.682], [9.37, 1.682, 21.672], [2.133, 7.316, 13.923], [3.9, 8.303, 15.685], [7.618, 9.339, 23.681], [7.522, 9.788, 18.094], [3.924, 4.49, 18.371], [5.902, 6.826, 19.537], [4.119, 9.34, 23.682], [2.542, 1.643, 19.475], [5.869, 9.657, 21.862], [5.866, 1.684, 21.672], [9.369, 9.657, 21.861], [7.616, 8.12, 19.152], [7.489, 10.035, 14.306], [9.388, 7.088, 19.636], [2.367, 8.19, 23.252], [4.115, 6.9, 23.619], [4.795, 8.221, 18.694], [9.369, 2.94, 23.254], [9.189, 5.891, 18.013], [4.119, 5.525, 22.152], [7.62, 4.091, 23.682], [7.621, 6.898, 23.622], [4.12, 1.65, 23.629], [6.918, 5.429, 14.107], [2.368, 4.409, 21.863], [0.55, 7.084, 16.921], [9.22, 0.305, 17.921], [9.369, 4.404, 21.859], [5.869, 2.94, 23.255], [9.369, 8.189, 23.253], [7.91, 2.87, 16.752], [0.618, 6.898, 23.626], [4.12, 0.278, 22.156], [2.362, 6.936, 21.668], [4.089, 0.419, 20.102], [0.619, 1.649, 23.628], [4.289, 3.403, 16.716], [7.742, 4.429, 18.083], [9.504, 6.481, 15.94], [2.37, 1.687, 21.674], [7.599, 0.376, 19.994], [9.281, 1.682, 19.459], [2.368, 2.942, 23.256], [0.57, 5.817, 19.909], [10.273, 4.415, 16.164], [0.68, 4.835, 18.05], [5.87, 4.408, 21.864], [5.869, 6.933, 21.67], [5.793, 1.613, 19.617], [7.332, 2.866, 19.34], [0.168, 8.475, 19.258], [7.652, 5.683, 20.046], [7.62, 0.275, 22.154], [0.618, 5.527, 22.152], [4.295, 2.946, 19.62], [2.518, 5.793, 17.909], [7.618, 1.648, 23.624], [0.62, 0.277, 22.155], [7.176, 7.417, 14.331], [7.621, 5.524, 22.152], [9.372, 6.933, 21.67], [5.868, 8.19, 23.252], [2.37, 9.661, 21.865], [0.984, 5.71, 13.138], [2.379, 7.466, 19.341], [8.171, 3.777, 14.061], [5.054, 0.737, 13.456], [7.671, 5.43, 16.032], [3.592, 9.437, 12.884], [9.75, 3.452, 18.741], [2.45, 9.151, 17.975], [4.323, 0.405, 15.445], [2.761, 8.694, 14.473], [5.862, 5.301, 18.168], [1.532, 9.594, 15.183], [1.144, 6.778, 11.674], [8.695, 3.232, 11.914], [2.342, 4.813, 14.0], [2.009, 3.406, 18.637], [9.061, 3.188, 15.514], [6.407, 9.036, 16.468], [5.045, 4.933, 13.791], [3.247, 1.047, 17.634], [0.189, 4.483, 12.438], [0.465, 9.321, 17.15], [5.865, 0.402, 18.019], [3.478, 2.012, 16.043]]}, "run_times": ["melt and quench of 2 cells with the learned potential PET-MAD, 64 runs (168 atoms): 2,280 to 5,525 s each on 4 vCPUs (AMD EPYC, Intel Xeon).", "r²SCAN relaxation, 128 runs (168 atoms): 89 to 735 s each on 16 vCPUs (AMD EPYC, Intel Xeon).", "HSE06 single point, 4 runs (168 atoms): 454 to 712 s each on 16 vCPUs (AMD EPYC)."]}